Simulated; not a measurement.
{"material": "amorphous SiO₂/largely crystalline HfO₂ with an oxide layer of 50% Be and 50% Ce", "family": "dipole layers between amorphous silica and largely crystalline hafnia", "design": {"dopant": "Be", "codopant": "Ce", "share": 50}, "added_cations_1e14_per_cm2": {"Be": 3.63, "Ce": 3.63}, "method": "Learned potentials made this structure. NEP89 quenched the two films, and PET-MAD relaxed them, and then, with every mass set to 25 u, melted the middle of the stack at 5000 K, held it at 3200 K for 4.5 ps, cooled it to 1400 K in 9 ps and then to 100 K, and relaxed it. r²SCAN at 500 eV (PAW, Γ point, dipole correction) then relaxed it for up to 12 steps, towards 0.12 eV/Å. Atoms tagged 0 stayed where the potentials put them, and those tagged 2 moved as one body. The undoped stacks' and crystalline oxides' values were calculated beforehand in the DFT code, with the same PAW files. A threshold shift is the vacuum step of a blank, which is the same stack with a layer of HfO₂, less this stack's.", "check_against_measurements": "This method missed its check: for six elements, differences between mean shifts were 0.32 V off, where 0.25 was allowed and predicting no change gives 0.44. That supports a large change's direction, and not its size. The other quantities are unchecked. No measured shift was compared for Be. No measured shift was compared for Ce.", "limits": "There is no silicon channel, gate metal or fixed charge, and the layer was put at the interface by hand. The potentials have no explicit long-range electrostatics. PET-MAD's energies favour large dipoles more than r²SCAN's do, so it probably exaggerates differences between layers. The slab's free faces can set its gap. The melt's height is fixed by an assumed volume for each oxide, which the added thickness mostly repeats.", "note": "This is one small glass. Its step scatters from glass to glass by 0.6 to 1.2 V, depending on the layer, so only the mean of many is a prediction. A state's shares are as the DFT code divides it among the atoms, and another division would give other shares.", "zero_of_the_shifts": "The blank only adds HfO₂ to HfO₂, which should shift nothing, yet its vacuum step lies 0.26 ± 0.05 V from that of the stack with no layer, for an unknown cause. So the zero of these shifts is unsure by about that much, and those from the blank were mostly more negative than the measured ones.", "threshold_shift_of_all_cells_V": {"mean": -0.338, "standard_error": 0.061, "cells": 125, "mean_from_the_stack_with_no_layer": -0.088}, "r2SCAN": {"vacuum_step_hafnia_less_silica_eV": -2.923, "slab_gap_eV": 0.87, "highest_filled_state_shares": {"Si": 0.03, "O": 0.94, "Hf": 0.01, "Ce": 0.01, "Be": 0.01}, "lowest_empty_state_shares": {"Si": 0.0, "O": 0.04, "Hf": 0.0, "Ce": 0.96, "Be": 0.0}, "threshold_shift_V": 1.45, "largest_force_left_eV_per_angstrom": 0.076, "dopants": {"Be": {"effective_coordination_number": 3.06, "oxygen_bond_angstrom": 1.551, "share_of_its_oxygens_on_Si": 0.5, "share_of_its_oxygens_on_Hf": 0.67}, "Ce": {"effective_coordination_number": 4.83, "oxygen_bond_angstrom": 2.229, "share_of_its_oxygens_on_Si": 0.21, "share_of_its_oxygens_on_Hf": 0.79}}, "Si_O_Si_bridges": 43, "oxygens_on_one_Si": 10, "O_O_bonds": 0}, "structure_from_the_learned_potentials": {"cell_angstrom": [10.5, 10.5, 29.0], "elements": "Si Si O O O O O Si O O Si O O O Si O O O Si O O Si Si O O O O Si O O O O Si O Si O Si O Si O O O O O Si O Si Si Si O O Si Si O O O O O O Si O O O O O Si O Si Si O Si O O O O Hf O Hf Hf Hf O O O O O O Hf Hf Hf O O O Hf Hf Hf O O O O O Hf O O O O Hf Hf O O Hf O Hf O O O Hf Hf O O O Hf Hf O O Hf O Hf Hf O Hf O Hf O O O O O O O O O O O O O Ce O O Ce O O Be Be O O O Be Ce Be O O O Ce O", "tags": "00011101010000001100100100011011000111101101111110000000010110110001011022212212211211211212211211212222111122221212121212111122212211111111222211111111111111111111", "positions_angstrom": [[7.484, 8.54, 6.376], [7.099, 0.85, 6.365], [1.597, 6.34, 6.034], [1.561, 2.902, 15.029], [8.17, 8.337, 11.235], [5.477, 0.245, 12.17], [4.735, 9.194, 9.043], [9.254, 9.445, 10.828], [6.748, 2.186, 5.499], [9.92, 2.574, 11.647], [2.865, 2.581, 6.501], [6.34, 3.605, 7.609], [8.898, 7.745, 6.423], [1.711, 3.65, 6.065], [1.023, 4.974, 6.676], [5.766, 0.5, 7.265], [2.778, 5.326, 13.056], [7.819, 4.581, 11.903], [5.43, 6.338, 6.14], [4.28, 2.982, 5.861], [6.461, 2.483, 11.166], [6.027, 9.98, 8.515], [9.657, 0.68, 8.195], [7.138, 8.898, 13.624], [5.428, 6.012, 7.755], [2.886, 7.628, 7.991], [1.308, 4.886, 8.278], [3.553, 4.214, 12.214], [1.37, 6.448, 10.553], [9.919, 5.189, 6.484], [6.541, 0.334, 9.772], [6.855, 0.893, 17.802], [6.574, 5.019, 8.392], [10.076, 2.051, 8.989], [5.82, 3.424, 6.068], [1.62, 2.436, 10.295], [5.624, 1.13, 10.862], [3.065, 2.751, 12.786], [1.501, 7.93, 11.188], [6.456, 7.503, 5.71], [4.182, 1.531, 10.203], [10.196, 4.521, 10.057], [7.07, 8.876, 7.924], [1.773, 7.999, 12.774], [6.399, 4.077, 11.339], [6.288, 4.844, 9.93], [8.121, 5.089, 13.393], [2.188, 1.934, 13.878], [9.877, 1.381, 12.737], [3.097, 2.569, 8.101], [2.08, 8.963, 5.905], [1.762, 10.338, 6.735], [2.645, 7.499, 6.386], [8.332, 1.097, 7.385], [2.472, 10.2, 8.179], [7.482, 9.965, 5.565], [10.321, 6.966, 8.435], [2.72, 8.689, 10.435], [4.007, 6.961, 5.697], [0.519, 5.759, 9.386], [3.145, 0.784, 14.505], [2.395, 1.121, 5.98], [9.263, 10.081, 9.318], [3.474, 4.062, 10.547], [0.201, 0.15, 7.065], [9.241, 6.435, 7.313], [7.943, 5.784, 8.005], [0.08, 2.933, 10.234], [3.154, 8.936, 8.913], [9.258, 0.1, 11.974], [3.111, 2.672, 9.744], [5.884, 4.93, 5.412], [5.591, 4.206, 21.571], [5.594, 7.706, 21.565], [8.119, 0.712, 21.765], [8.174, 5.618, 17.382], [8.116, 7.71, 21.762], [4.335, 0.706, 23.149], [5.728, 0.752, 19.493], [9.584, 4.208, 23.16], [2.865, 7.703, 21.756], [9.682, 5.081, 13.755], [3.814, 4.604, 18.426], [0.344, 0.719, 21.567], [7.467, 6.582, 13.522], [7.974, 7.481, 18.295], [4.336, 4.204, 23.154], [8.024, 2.461, 18.073], [2.694, 9.218, 18.178], [5.625, 2.458, 23.528], [9.642, 9.812, 18.974], [0.34, 4.206, 21.577], [9.585, 7.709, 23.149], [5.779, 3.882, 15.772], [0.249, 4.167, 19.483], [3.185, 2.452, 23.583], [1.628, 9.523, 19.951], [8.946, 3.671, 16.788], [0.376, 9.461, 23.511], [4.23, 7.179, 14.445], [1.753, 9.457, 22.044], [0.342, 7.705, 21.567], [2.869, 0.709, 21.758], [3.186, 9.454, 23.569], [1.42, 5.838, 19.791], [0.463, 0.696, 19.466], [5.448, 4.179, 19.474], [1.363, 4.099, 17.759], [8.435, 5.964, 23.582], [9.588, 0.71, 23.152], [5.595, 0.716, 21.569], [1.749, 2.456, 22.057], [2.204, 5.956, 15.865], [5.624, 9.457, 23.516], [1.251, 7.764, 17.915], [7.001, 5.958, 22.054], [2.874, 2.631, 18.12], [8.116, 4.209, 21.774], [5.096, 9.582, 14.449], [3.186, 5.959, 23.58], [6.004, 7.937, 18.712], [7.003, 9.461, 22.052], [1.608, 2.534, 19.944], [9.659, 2.297, 19.185], [6.088, 7.626, 14.951], [6.901, 2.538, 19.912], [4.333, 7.703, 23.144], [1.748, 5.953, 22.056], [8.437, 9.46, 23.58], [2.46, 6.067, 17.851], [0.375, 5.961, 23.528], [7.001, 2.46, 22.059], [4.324, 2.374, 16.756], [6.643, 9.444, 19.918], [6.004, 8.56, 16.764], [6.583, 5.915, 16.111], [6.223, 6.017, 19.632], [6.589, 3.925, 17.789], [6.454, 1.926, 15.237], [9.788, 6.195, 16.51], [8.437, 2.459, 23.588], [5.624, 5.958, 23.521], [0.377, 2.456, 23.531], [2.865, 4.205, 21.771], [4.332, 2.303, 19.498], [2.912, 9.038, 14.16], [4.482, 10.136, 18.453], [5.188, 4.455, 12.346], [10.012, 7.769, 19.248], [3.026, 9.339, 16.245], [4.258, 4.594, 15.052], [7.681, 2.428, 14.403], [7.741, 7.919, 12.618], [3.878, 7.484, 18.428], [9.159, 5.288, 19.199], [7.335, 3.991, 14.353], [6.061, 9.899, 13.221], [0.384, 4.626, 15.437], [3.364, 5.74, 14.492], [1.871, 0.796, 17.993], [8.958, 1.823, 13.968], [0.931, 1.077, 13.218], [5.073, 0.405, 16.128], [0.193, 8.746, 10.873]]}, "structure_after_r2SCAN": {"cell_angstrom": [10.5, 10.5, 29.0], "elements": "Si Si O O O O O Si O O Si O O O Si O O O Si O O Si Si O O O O Si O O O O Si O Si O Si O Si O O O O O Si O Si Si Si O O Si Si O O O O O O Si O O O O O Si O Si Si O Si O O O O Hf O Hf Hf Hf O O O O O O Hf Hf Hf O O O Hf Hf Hf O O O O O Hf O O O O Hf Hf O O Hf O Hf O O O Hf Hf O O O Hf Hf O O Hf O Hf Hf O Hf O Hf O O O O O O O O O O O O O Ce O O Ce O O Be Be O O O Be Ce Be O O O Ce O", "tags": "00011101010000001100100100011011000111101101111110000000010110110001011022212212211211211212211211212222111122221212121212111122212211111111222211111111111111111111", "positions_angstrom": [[7.484, 8.54, 6.376], [7.099, 0.85, 6.365], [1.597, 6.34, 6.034], [1.647, 3.011, 14.98], [8.234, 8.328, 11.165], [5.49, 0.285, 12.138], [4.735, 9.194, 9.043], [9.322, 9.444, 10.806], [6.748, 2.186, 5.499], [9.982, 2.575, 11.656], [2.865, 2.581, 6.501], [6.34, 3.605, 7.609], [8.898, 7.745, 6.423], [1.711, 3.65, 6.065], [1.023, 4.974, 6.676], [5.766, 0.5, 7.265], [2.876, 5.372, 13.083], [7.884, 4.631, 11.86], [5.43, 6.338, 6.14], [4.28, 2.982, 5.861], [6.566, 2.49, 11.176], [6.027, 9.98, 8.515], [9.657, 0.68, 8.195], [7.271, 9.0, 13.54], [5.428, 6.012, 7.755], [2.886, 7.628, 7.991], [1.308, 4.886, 8.278], [3.61, 4.259, 12.178], [1.378, 6.441, 10.564], [9.919, 5.189, 6.484], [6.563, 0.347, 9.758], [7.077, 1.169, 17.696], [6.574, 5.019, 8.392], [10.076, 2.051, 8.989], [5.82, 3.424, 6.068], [1.648, 2.455, 10.291], [5.673, 1.18, 10.83], [3.099, 2.805, 12.74], [1.552, 7.914, 11.201], [6.456, 7.503, 5.71], [4.234, 1.617, 10.21], [10.209, 4.522, 10.065], [7.07, 8.876, 7.924], [1.864, 8.005, 12.797], [6.465, 4.086, 11.324], [6.288, 4.844, 9.93], [8.255, 5.184, 13.311], [2.255, 2.005, 13.856], [9.959, 1.368, 12.723], [3.097, 2.569, 8.101], [2.08, 8.963, 5.905], [1.762, 10.338, 6.735], [2.645, 7.499, 6.386], [8.332, 1.097, 7.385], [2.472, 10.2, 8.179], [7.482, 9.965, 5.565], [10.321, 6.966, 8.435], [2.762, 8.68, 10.453], [4.007, 6.961, 5.697], [0.522, 5.763, 9.382], [3.28, 0.913, 14.495], [2.395, 1.121, 5.98], [9.307, 10.068, 9.311], [3.475, 4.126, 10.526], [0.201, 0.15, 7.065], [9.241, 6.435, 7.313], [7.943, 5.784, 8.005], [0.104, 2.936, 10.218], [3.154, 8.936, 8.913], [9.342, 0.082, 11.975], [3.131, 2.718, 9.726], [5.884, 4.93, 5.412], [5.82, 4.457, 21.492], [5.822, 7.957, 21.485], [8.348, 0.964, 21.686], [8.45, 5.828, 17.245], [8.345, 7.962, 21.683], [4.564, 0.957, 23.069], [5.981, 0.986, 19.394], [9.813, 4.46, 23.081], [3.094, 7.954, 21.676], [9.826, 5.224, 13.632], [4.078, 4.852, 18.351], [0.573, 0.97, 21.488], [7.568, 6.66, 13.459], [8.238, 7.695, 18.226], [4.565, 4.455, 23.074], [8.282, 2.692, 18.01], [2.945, 9.438, 18.098], [5.853, 2.709, 23.449], [9.903, 10.056, 18.882], [0.569, 4.457, 21.498], [9.814, 7.96, 23.07], [5.976, 4.033, 15.728], [0.494, 4.402, 19.398], [3.414, 2.703, 23.504], [1.878, 9.774, 19.874], [9.202, 3.896, 16.722], [0.605, 9.712, 23.432], [4.398, 7.346, 14.315], [1.982, 9.708, 21.965], [0.571, 7.956, 21.487], [3.098, 0.96, 21.678], [3.415, 9.705, 23.49], [1.656, 6.08, 19.716], [0.732, 0.941, 19.38], [5.706, 4.413, 19.395], [1.614, 4.348, 17.682], [8.664, 6.215, 23.502], [9.817, 0.961, 23.072], [5.824, 0.967, 21.49], [1.978, 2.707, 21.978], [2.45, 6.183, 15.808], [5.853, 9.708, 23.436], [1.484, 7.988, 17.856], [7.23, 6.21, 21.974], [3.113, 2.887, 18.058], [8.345, 4.46, 21.695], [5.26, 9.715, 14.423], [3.415, 6.21, 23.5], [6.248, 8.155, 18.644], [7.232, 9.712, 21.973], [1.862, 2.78, 19.867], [9.922, 2.535, 19.123], [6.257, 7.762, 14.891], [7.166, 2.772, 19.842], [4.562, 7.955, 23.064], [1.977, 6.204, 21.977], [8.666, 9.711, 23.501], [2.703, 6.29, 17.8], [0.604, 6.212, 23.448], [7.229, 2.711, 21.98], [4.533, 2.605, 16.687], [6.888, 9.685, 19.831], [6.221, 8.72, 16.702], [6.814, 6.101, 16.056], [6.474, 6.255, 19.583], [6.843, 4.148, 17.725], [6.536, 2.055, 15.091], [10.045, 6.438, 16.373], [8.666, 2.71, 23.508], [5.853, 6.209, 23.441], [0.605, 2.707, 23.451], [3.094, 4.456, 21.692], [4.594, 2.55, 19.413], [3.075, 9.17, 14.037], [4.721, 10.376, 18.363], [5.246, 4.438, 12.333], [10.233, 8.011, 19.138], [3.235, 9.485, 16.17], [4.506, 4.833, 15.023], [7.812, 2.524, 14.322], [7.816, 7.971, 12.548], [4.118, 7.716, 18.38], [9.414, 5.519, 19.085], [7.546, 4.1, 14.334], [6.19, 10.002, 13.162], [0.674, 4.906, 15.245], [3.573, 5.911, 14.417], [2.14, 1.037, 17.913], [9.039, 1.79, 13.961], [1.022, 1.091, 13.232], [5.202, 0.593, 16.024], [0.262, 8.758, 10.906]]}, "run_times": ["melt and quench of 2 cells with the learned potential PET-MAD, 64 runs (164 atoms): 2,115 to 5,025 s each on 4 vCPUs (AMD EPYC, Intel Xeon).", "r²SCAN relaxation, 128 runs (164 atoms): 393 to 2,494 s each on 16 vCPUs (AMD EPYC, Intel Xeon).", "HSE06 single point, 4 runs (164 atoms): 397 to 763 s each on 16 vCPUs (AMD EPYC)."]}